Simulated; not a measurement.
{"formula": "Ba3Y2O6", "space_group": "I4/mmm", "property": "point defect", "of": {"defect": "K on Ba's site", "site": ["Ba", "4e", 0, 0, 0.1828]}, "method": {"name": "DD-RSH-CAM supercell at one k-point, with the atoms held where r²SCAN left them after a search in PBEsol, and corrected for its size", "program": "VASP 6.6.1, with our DFT code for the band gap and the permittivities, and pydefect 0.10.1 for the correction", "known_error": "Four deep acceptors' levels were 0.4 to 1.2 eV deeper than measured."}, "notes": ["Charges from +1 to −1 were calculated, in a supercell of 55 atoms whose images lie 9.8 Å apart. There, at one mean-value k-point, away from Γ, VASP relaxed twelve defect structures with PBEsol, and then, with r²SCAN, the best at each charge that the defect held. A relaxation stops, often at its first step in the second functional, once it is predicted to gain under 4 meV more in the first or 8 meV in the second, and that gain is counted. One that runs out of steps may have up to 50 meV left. The size correction (after Kumagai and Oba) uses a static permittivity of 21 to 59 by axis. Of two sites it is on the one that is lowest at a charge of −1, by 0.36 eV in PBEsol. Its other charges were started only there, and on another site its levels may differ.", "This K has no valence electron left to give once the defect's charge is −1, so at +1 the further holes are on the host's atoms. Only the nearest neighbours are listed, so longer bonds may be left out.", "In our tests on nine oxides of Zn, Cd or main-group metals, DD-RSH-CAM's gap was always wider than the measured one, by 0.7 eV on average. So this gap may be too wide, and levels may lie nearer one edge or both than is given.", "The remaining notes are on the crystal's structure and ground state.", "The gap in r²SCAN is typically 20 to 30% too narrow, by our tests."], "caution": "Some of these results are doubtful; see the notes after them.", "structure": {"cell": {"a": 4.374, "c": 21.475}, "sites": [["Ba", "2a", 0, 0, 0], ["Ba", "4e", 0, 0, 0.1828], ["Y", "4e", 0, 0, 0.3987], ["O", "4e", 0, 0, 0.3001], ["O", "8g", 0, 0.5, 0.0826]], "relaxed_in": "r²SCAN", "starting_structure": "a calculated one from the Materials Project"}, "values": {"host_band_gap_eV": 5.33, "stable_charges": [1, -1], "transition_levels": [{"charges": "+1/-1", "above_valence_band_eV": 1.68, "below_conduction_band_eV": 3.65}]}, "ground_state": {"method": "r²SCAN", "program": "our DFT code", "energy_above_hull_meV_per_atom": 48, "magnetic_order": "none"}, "notes_on_the_results": {"notes": ["VASP then ran DD-RSH-CAM on three of the defect's structures and on the perfect cell, with the atoms held. Those are the states that were stable in r²SCAN or might become so, and the hybrid hasn't tested any other charge. The valence-band top is the perfect cell's highest level, moved by r²SCAN's step from its k-point to the true top, and the gap of 5.3 eV is DD-RSH-CAM's by our DFT code. DD-RSH-CAM's share of exact exchange falls from 100% at short range to 26% at long range, which is the inverse of the crystal's electronic permittivity, and is half way between at 0.4 Å.", "As the Fermi level rises through the gap, the defect's charge goes from +1 to −1. (+1/−1) lies 1.68 eV above the valence-band top and 3.65 eV below the conduction-band bottom. It takes more than one electron at once (negative U), and there the charge 0 lies 0.17 eV higher.", "Counting from the valence-band top, the study from r²SCAN's energies, in HSE06's gap of 4.0 eV, has (+1/0) unsettled at 0.35 eV; (0/−1) at 0.63 eV. That puts (0/−1) 3.36 eV below HSE06's conduction-band bottom. That study's energy at a charge of 0 isn't plain r²SCAN's, whose self-interaction tends to spread a carrier. The trapped hole's energy is taken from its orbital, as calculated in the same structure without that carrier.", "At a charge of −1, it has 5 O at 2.65 to 3.10 Å, where Ba had 5 O at 2.52 to 3.07 Å. At a charge of +1, it has 8 O at 2.86 to 3.33 Å and 1 Y at 3.49 Å, where Ba had 8 O at 2.52 to 3.11 Å and 1 Y at 3.55 Å, and 2 O atoms have moved 1.0 to 1.1 Å off their sites, and two O have formed a bond of 1.52 Å.", "At a charge of +1, DD-RSH-CAM leaves a force of 1.2 eV/Å, net of any in the perfect cell, on an atom, so that state might gain up to some tenths of an eV by relaxing. With self-interaction taken out, the study in r²SCAN traps a hole 0.63 eV from the valence-band top, at a charge of 0. Methods can differ by half an eV or more on such a carrier, even on one structure.", "The remaining notes are on the crystal's structure and ground state.", "Learned potentials relaxed some other structures of this formula and put them higher, and DFT didn't calculate them, so one may still be lower."]}, "run_times": {"this_property": ["Our DFT code, r²SCAN DFPT permittivity and Born charges with their ground state (11 atoms, 72 k-points, further k-points of its own for the field's response): 8 s on 16 vCPUs (AMD EPYC).", "Our DFT code, RPA@r²SCAN dielectric matrix at one q-point with its ground state (11 atoms, 9 k-points, 857 empty bands, 150 eV screening cutoff): 18 s on 16 vCPUs (AMD EPYC).", "Our DFT code, DD-RSH-CAM single point (11 atoms, 64 k-points): 17 min on 16 vCPUs (AMD EPYC).", "Our DFT code, r²SCAN single point (11 atoms, 64 k-points): 3 s on 4 vCPUs (AMD EPYC 9R45).", "Our DFT code, HSE06 single point (11 atoms, 64 k-points): 11 min on 16 vCPUs (AMD EPYC).", "Our DFT code, r²SCAN single point with band energies (11 atoms, 147 k-points, bands at 4 k-points): 9 s on 4 vCPUs (AMD EPYC).", "Our DFT code, r²SCAN DFPT Γ-point phonons, permittivity and Born charges with their ground state (11 atoms, 72 k-points, further k-points of its own for the field's response): 20 s on 16 vCPUs (AMD EPYC).", "pydefect, finite-size charge corrections, 25 runs: 2 to 6 s each on 4 vCPUs, summing to 80 s.", "Its runs, timed or not, include those on the perfect crystal, and the semilocal search for the defect's structures."]}}